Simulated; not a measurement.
{"formula": "Rb2Au3Tl", "space_group": "Pmma", "property": "electric field gradients and quadrupole couplings", "method": {"name": "r²SCAN", "program": "dft", "known_error": "These runs use's own PAW data, which differ from the ground state's."}, "notes": ["The gradients are for atoms at rest. Vzz is the tensor's principal value of largest size. A coupling is the size of eQVzz/h, for the isotope's tabulated quadrupole moment Q (Stone, IAEA, INDC(NDS)-0833, 2021). A site's number counts its element's sites in the structure's order.", "Spin–orbit coupling is left out, which can move the gradients at and beside Au and Tl. In our tests it moved some heavy elements' by next to nothing, and Bi's in Bi₂Se₃ by over half.", "We haven't compared a gradient at Tl with measurement, so the known error doesn't cover it."], "caution": "Some of these results are doubtful; see the notes after them.", "values": {"sites": {"Rb1": {"Vzz_1e21_V_per_m2": 0.92, "asymmetry": 0.4, "isotope": "87Rb", "quadrupole_coupling_size_MHz": 2.97, "highest_NQR_line_MHz": 1.53}, "Rb2": {"Vzz_1e21_V_per_m2": 2.11, "asymmetry": 0.25, "isotope": "87Rb", "quadrupole_coupling_size_MHz": 6.82, "highest_NQR_line_MHz": 3.45}, "Au1": {"Vzz_1e21_V_per_m2": -26.2, "asymmetry": 0.03, "Vzz_axis": "at 42° to its shortest bond (to Au)", "isotope": "197Au", "quadrupole_coupling_size_MHz": 347, "highest_NQR_line_MHz": 173}, "Au2": {"Vzz_1e21_V_per_m2": -27.9, "asymmetry": 0.07, "Vzz_axis": "towards a neighbouring Tl", "isotope": "197Au", "quadrupole_coupling_size_MHz": 369, "highest_NQR_line_MHz": 185}, "Tl": {"Vzz_1e21_V_per_m2": 19.8, "asymmetry": 0.02}}}, "structure": {"cell": {"a": 5.719, "b": 6.833, "c": 9.123}, "sites": [["Rb", "2e", 0.25, 0, 0.3709], ["Rb", "2f", 0.25, 0.5, 0.1317], ["Au", "2a", 0, 0, 0], ["Au", "4k", 0.25, 0.2087, 0.7849], ["Tl", "2f", 0.25, 0.5, 0.5736]], "relaxed_in": "r²SCAN", "starting_structure": "a measured one from the Crystallography Open Database"}, "ground_state": {"method": "r²SCAN", "program": "dft", "energy_above_hull_meV_per_atom": 0, "magnetic_order": "none"}, "notes_on_the_results": {"notes": ["By Löwdin's projections in the DFT code, Au1's d orbitals hold 9.81 electrons, and dxy + dx²−y² − (dxz + dyz)/2 − dz² is +0.07, with z along the axis of Vzz; Au2's d orbitals hold 9.82 electrons, and dxy + dx²−y² − (dxz + dyz)/2 − dz² is +0.09, with z along the axis of Vzz. These counts move charge from anions to cations, so they compare only between sites with like neighbours, and to about 0.03 electron. A positive imbalance makes Vzz more positive, but uneven p orbitals, which aren't counted, often outweigh it.", "The gradient at Au1 and Au2 is less sure than the known error says. Those of linear gold(I) were 11 to 38% too small, and those of square-planar gold(III) up to 1.9 mm/s off, most of all where the measured one is near zero.", "At Rb1, Rb2 and Tl, a coarser mesh of k-points may change the gradient by up to a quarter, or by 0.04 × 10²¹ V/m² where it is small."]}, "run_times": {"this_property": ["r²SCAN single point with electric field gradients (12 atoms, 560 k-points): 48 s on 4 vCPUs (Intel Xeon).", "r²SCAN single point with electric field gradients on a coarser k-mesh as a check (12 atoms, 240 k-points): 76 s on 4 vCPUs (Intel Xeon).", "r²SCAN single point (12 atoms, 240 k-points): 16 s on 16 vCPUs (AMD EPYC).", "Together these used 13 vCPU-minutes."]}}